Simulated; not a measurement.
{"property": "energy of a planar fault", "host": "ZnO", "host_structure": "wurtzite", "fault": "inversion domain boundary of the type IDB* on (1 1 -2 0)", "series": ["The inversion domain boundary of the type IDB* on (1 1 -2 0) in wurtzite crystals", "Planar faults in wurtzite ZnO"], "definition": "The energy is the excess over the perfect crystal, for each unit of the fault's area. The two elements change places across the boundary, and one side is shifted by c/2, so that as built no like atoms bond.", "method": "r²SCAN in our DFT code, with plane waves and PAW, in a periodic cell of 144 atoms with no vacuum, and two boundaries in its 58 Å. The learned potential PET-MAD relaxed 4 shaken starts, and 4 in cells doubled in the plane. r²SCAN relaxed the ideal structure, the potential's lowest and a shake of the best, with the atoms and the cell's third vector free. No atom was added or removed. The plane waves faded out smoothly about a cutoff of 540 eV, with Gaussian smearing of 0.01 eV, and energies are taken to zero width. It was relaxed on 5×5×1 k-points, and its energy is on 9×8×1. Our DFT code's search for lower electronic states ran on each final structure, on the coarser mesh, and included magnetic ones. HSE06, PBEsol and LDA repeated it as single points on r²SCAN's structures, at 510, 510 and 510 eV. The structures were scaled by 0.999 for PBEsol and 0.986 for LDA, which brings the pure host to that functional's own volume. HSE06 took the coarser mesh, and its energies add r²SCAN's change from that to the finer one. TASK gave band edges alone. As one of a random few per cent, r²SCAN's single points were repeated in VASP 6.6.1, at 520 eV and from our DFT code's moments, on the coarser mesh and with our DFT code's change to the finer one added. There is no spin–orbit coupling, and no vibration or temperature. Neighbours are listed out to 2.40 Å, or to 1.22 times the nearest one's distance if that is more.", "known_errors": "Boundaries of this sort haven't been checked against measurements. Cells half as long again moved 14 faults' energies by 1.2 mJ/m² (0.5%) on average, and at most by 9 (2.5%). A search with about three times the starts changed none of 19 boundaries drawn at random.", "fault_energy_mJ_per_m2": {"r2SCAN": 193, "HSE06": 173, "PBEsol": 187, "LDA": 218, "r2SCAN in VASP": 220}, "agreement": "The methods agree on the sign. They span 47, or 24% of their mean size.", "band_edges": {"about": "These are one-electron levels of the repeated cell, with no exciton. Each shift is from the perfect crystal's edge, aligned by the atoms' potentials midway between faults, and a narrowing over the gap means that the bands overlap. r²SCAN looked for the edges at the crystal's valleys and along lines of the plane's zone, and the other functionals took its best k-points, which are in the cell's first two reciprocal vectors. A share is a level's within 4 Å of a fault's middle, where 22% of the atoms lie. A level that the fault binds weakly or repels depends on the faults' spacing. A shift away from the gap comes from the repetition, and a lone fault has none. Against 12 measured falls of an exciton's energy at stacking faults, HSE06's narrowing had a median error of 23% (0.03 eV). It was within 15% for six of seven faults in 4H-SiC and 78% too large for the (4,1) fault, and 31 to 52% too small in GaN, ZnO and GaAs. Other boundaries' levels weren't checked. Cells half as long again moved five narrowings by 0.02 eV (14%) on average, and more than doubled 3C-SiC's, which is polar.", "HSE06": {"perfect_gap_eV": 2.544, "narrowing_eV": 0.001, "last_filled_level": {"shift_eV": 0.016, "share_near_a_fault": 0.37, "k_in_the_plane": [0.0, 0.0]}, "first_empty_level": {"shift_eV": 0.015, "share_near_a_fault": 0.21, "k_in_the_plane": [0.0, 0.0]}}, "r2SCAN": {"perfect_gap_eV": 1.259, "narrowing_eV": 0.005, "last_filled_level": {"shift_eV": 0.019, "share_near_a_fault": 0.41, "k_in_the_plane": [0.0, 0.0]}, "first_empty_level": {"shift_eV": 0.014, "share_near_a_fault": 0.21, "k_in_the_plane": [0.0, 0.0]}}, "TASK": {"perfect_gap_eV": 2.234, "narrowing_eV": 0.004, "last_filled_level": {"shift_eV": 0.022, "share_near_a_fault": 0.43, "k_in_the_plane": [0.0, 0.0]}, "first_empty_level": {"shift_eV": 0.018, "share_near_a_fault": 0.19, "k_in_the_plane": [0.0, 0.0]}}, "agreement_on_the_narrowing": "Every method is within 0.01 of zero."}, "at_the_fault_r2SCAN": {"energy_for_each_cell_of_the_plane_meV": 351.2, "area_of_that_cell_ang2": 29.21, "on_the_coarser_mesh_mJ_per_m2": 193, "expansion_along_the_normal_ang": 0.075, "nearest_inequivalent_atoms": [{"element": "Zn", "height_ang": -4.08, "neighbours_ang": "3 O at 1.971, 1 O at 1.978", "bader_charge_e": 1.29}, {"element": "O", "height_ang": -4.08, "neighbours_ang": "3 Zn at 1.971, 1 Zn at 1.978", "bader_charge_e": -1.29}, {"element": "O", "height_ang": -2.47, "neighbours_ang": "1 Zn at 1.954, 1 Zn at 1.968, 2 Zn at 1.975", "bader_charge_e": -1.29}, {"element": "Zn", "height_ang": -2.46, "neighbours_ang": "1 O at 1.955, 1 O at 1.968, 2 O at 1.976", "bader_charge_e": 1.29}, {"element": "Zn", "height_ang": -0.87, "neighbours_ang": "1 O at 1.936, 1 O at 1.954, 1 O at 1.971, 1 O at 2.031", "bader_charge_e": 1.29}, {"element": "O", "height_ang": -0.86, "neighbours_ang": "1 Zn at 1.936, 1 Zn at 1.955, 1 Zn at 1.971, 1 Zn at 2.031", "bader_charge_e": -1.3}]}, "starts_on_the_coarser_mesh_r2SCAN": [{"start": "the ideal structure", "atoms": 144, "energy_mJ_per_m2": 193, "sideways_move_from_the_ideal_ang": 0.06, "ended": "as the one given"}, {"start": "the potential's lowest", "atoms": 144, "energy_mJ_per_m2": 193, "sideways_move_from_the_ideal_ang": 0.06}, {"start": "a shake of the best", "atoms": 144, "energy_mJ_per_m2": 193, "sideways_move_from_the_ideal_ang": 0.06}], "perfect_crystal_r2SCAN": {"space_group": "P6_3mc (186)", "unstrained_cell_to_which_the_indices_refer": {"a_ang": 3.236, "b_ang": 3.236, "c_ang": 5.212, "alpha": 90.0, "beta": 90.0, "gamma": 120.0}, "bulk_modulus_at_fixed_shape_and_sites_GPa": 150, "unstrained_gap_eV": 1.26, "atoms": [{"element": "Zn", "neighbours_ang": "3 O at 1.971, 1 O at 1.979", "bader_charge_e": 1.29}, {"element": "O", "neighbours_ang": "3 Zn at 1.971, 1 Zn at 1.979", "bader_charge_e": -1.29}]}, "structure_r2SCAN": {"space_group": "Pbca (61)", "cell_ang": [[5.212, 0.0, 0.0], [0.0, 5.604, 0.0], [0.0, 0.0, 58.391]], "atoms_ang": ["Zn -0.025 0.934 0.734", "Zn 2.581 4.670 0.734", "O 3.208 0.934 0.734", "O 0.602 4.670 0.734", "Zn -0.025 3.736 2.352", "Zn 2.581 1.868 2.352", "O 3.208 3.736 2.352", "O 0.602 1.868 2.352", "Zn -0.025 0.934 3.970", "Zn 2.581 4.670 3.970", "O 3.208 0.934 3.970", "O 0.602 4.670 3.970", "Zn -0.025 3.736 5.587", "Zn 2.581 1.868 5.587", "O 3.208 3.736 5.587", "O 0.602 1.868 5.587", "Zn -0.025 0.934 7.205", "Zn 2.581 4.670 7.205", "O 3.208 0.934 7.205", "O 0.602 4.670 7.205", "Zn -0.025 3.736 8.823", "Zn 2.581 1.868 8.823", "O 3.208 3.736 8.823", "O 0.602 1.868 8.823", "Zn -0.025 0.932 10.439", "Zn 2.580 4.672 10.439", "O 3.209 0.935 10.441", "O 0.603 4.669 10.441", "Zn -0.023 3.734 12.063", "Zn 2.583 1.871 12.063", "O 3.212 3.735 12.056", "O 0.606 1.869 12.056", "Zn 0.013 0.916 13.656", "Zn 2.619 4.688 13.656", "O 3.195 0.932 13.665", "O 0.589 4.672 13.665", "O 2.658 3.735 15.380", "O 0.052 1.870 15.380", "Zn 0.628 3.718 15.390", "Zn 3.234 1.886 15.390", "O 2.641 0.933 16.989", "O 0.035 4.671 16.989", "Zn 0.664 0.932 16.983", "Zn 3.270 4.673 16.983", "O 2.644 3.737 18.605", "O 0.038 1.867 18.605", "Zn 0.666 3.734 18.607", "Zn 3.272 1.870 18.607", "O 2.644 0.934 20.222", "O 0.039 4.670 20.222", "Zn 0.666 0.934 20.222", "Zn 3.272 4.670 20.222", "O 2.644 3.736 21.840", "O 0.039 1.868 21.840", "Zn 0.666 3.736 21.840", "Zn 3.272 1.868 21.840", "O 2.644 0.934 23.458", "O 0.039 4.670 23.458", "Zn 0.666 0.934 23.458", "Zn 3.272 4.670 23.458", "O 2.644 3.736 25.076", "O 0.039 1.868 25.076", "Zn 0.666 3.736 25.076", "Zn 3.272 1.868 25.076", "O 2.644 0.934 26.694", "O 0.039 4.670 26.694", "Zn 0.666 0.934 26.694", "Zn 3.272 4.670 26.694", "O 2.644 3.736 28.312", "O 0.039 1.868 28.312", "Zn 0.666 3.736 28.312", "Zn 3.272 1.868 28.312", "O 2.644 0.934 29.929", "O 0.039 4.670 29.929", "Zn 0.666 0.934 29.929", "Zn 3.272 4.670 29.929", "O 2.644 3.736 31.547", "O 0.039 1.868 31.547", "Zn 0.666 3.736 31.547", "Zn 3.272 1.868 31.547", "O 2.644 0.934 33.165", "O 0.039 4.670 33.165", "Zn 0.666 0.934 33.165", "Zn 3.272 4.670 33.165", "O 2.644 3.736 34.783", "O 0.039 1.868 34.783", "Zn 0.666 3.736 34.783", "Zn 3.272 1.868 34.783", "O 2.644 0.934 36.401", "O 0.039 4.670 36.401", "Zn 0.666 0.934 36.400", "Zn 3.272 4.670 36.400", "O 2.644 3.736 38.018", "O 0.039 1.868 38.018", "Zn 0.666 3.736 38.019", "Zn 3.272 1.868 38.019", "O 2.644 0.935 39.636", "O 0.038 4.669 39.636", "Zn 0.666 0.932 39.634", "Zn 3.272 4.672 39.634", "O 2.641 3.735 41.252", "O 0.035 1.869 41.252", "Zn 0.664 3.734 41.258", "Zn 3.270 1.871 41.258", "O 2.658 0.932 42.861", "O 0.052 4.672 42.861", "Zn 0.628 0.916 42.851", "Zn 3.234 4.688 42.851", "Zn 0.013 3.718 44.585", "Zn 2.619 1.886 44.585", "O 3.195 3.735 44.576", "O 0.589 1.870 44.576", "Zn -0.023 0.932 46.178", "Zn 2.583 4.673 46.178", "O 3.212 0.933 46.185", "O 0.606 4.671 46.185", "Zn -0.025 3.734 47.802", "Zn 2.580 1.870 47.802", "O 3.209 3.737 47.800", "O 0.603 1.867 47.800", "Zn -0.025 0.934 49.418", "Zn 2.581 4.670 49.418", "O 3.208 0.934 49.418", "O 0.602 4.670 49.418", "Zn -0.025 3.736 51.036", "Zn 2.581 1.868 51.036", "O 3.208 3.736 51.036", "O 0.602 1.868 51.036", "Zn -0.025 0.934 52.653", "Zn 2.581 4.670 52.653", "O 3.208 0.934 52.654", "O 0.602 4.670 52.654", "Zn -0.025 3.736 54.271", "Zn 2.581 1.868 54.271", "O 3.208 3.736 54.271", "O 0.602 1.868 54.271", "Zn -0.025 0.934 55.889", "Zn 2.581 4.670 55.889", "O 3.208 0.934 55.889", "O 0.602 4.670 55.889", "Zn -0.025 3.736 57.507", "Zn 2.581 1.868 57.507", "O 3.208 3.736 57.507", "O 0.602 1.868 57.507"]}, "run_times": ["r²SCAN relaxation of the perfect crystal, in our DFT code (4 atoms): 13 s on 8 vCPUs (AMD EPYC).", "a search of a boundary's structures on the learned potential PET-MAD (144 atoms): 93 s on 16 vCPUs (AMD EPYC).", "r²SCAN relaxation of a fault, with single points of it and of the perfect crystal, in our DFT code, in which at least one calculation stopped for want of memory (144 atoms): 2,582 s on 16 vCPUs (AMD EPYC).", "HSE06 single points on r²SCAN's structures, in our DFT code (144 atoms): 3,732 s on 60 vCPUs (Intel Xeon).", "PBEsol search for the perfect crystal's volume, in our DFT code (4 atoms): 4 s on 8 vCPUs (AMD EPYC).", "PBEsol single points on r²SCAN's structures, in our DFT code, 2 runs (144 atoms): 235 to 465 s each on 32 vCPUs (AMD EPYC 9755).", "LDA search for the perfect crystal's volume, in our DFT code (4 atoms): 6 s on 8 vCPUs (AMD EPYC).", "LDA single points on r²SCAN's structures, in our DFT code, 2 runs (144 atoms): 446 to 1,241 s each on 32 vCPUs (Intel Xeon).", "TASK single points on r²SCAN's structures, in our DFT code, 2 runs (144 atoms): 246 to 273 s each on 32 vCPUs (AMD EPYC, Intel Xeon)."]}